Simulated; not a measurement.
{"series": "Re through openings in monolayer 1H-MoTe₂", "what_changes": "the opening", "about": "These values are gathered from the members' own records, and the series may have further members that aren't given here. A pair of members is compared in the methods that have both. The methods disagree on it if two put it in opposite orders, each by more than any stated margin, and it's otherwise too close to tell if one is within that margin. Signs are counted likewise. A percentage is null where the mean size is within the margin. Agreement between methods doesn't show that they're right.", "quantities": [{"quantity": "the barrier for one neutral atom to pass through, from where it lands on the upper face (0 where it falls into the opening; a low one can hide a deep trap, as it leaves out the energy to get away), in eV", "methods_and_checks": ["Plane-wave PAW DFT in our DFT code, on a neutral, free-standing sheet. r²SCAN+rVV10 (in TaS₂ and NbS₂, rev-vdW-DF2) relaxed the minima and paths, which the learned potential PET-MAD-S 1.6 proposed, and the other functionals are single points at its structures. The barriers are unchecked, as we found no measured one for a metal's passage through a known opening. Against related measurements, mostly on supported sheets or bulk crystals, r²SCAN+rVV10 missed two of our marks. Taking a top under the free atom's energy plus 0.3 eV as passable, it gave 4 of 5 reported outcomes (3 of them inferred with DFT's help), but not the only one that was blocked, Au at bilayer silica. For K on graphene it gave a binding 46% (0.46 eV) stronger, and a height just over 7% lower, than those on graphite, against marks of 25% and 7%. It met our marks on 6 bond lengths in graphene's holes (1.2% off on average; 4 are EXAFS fits of N-doped carbon powders) and on adatoms' sites and magnetism (5 of 6 right, but not Co's site). The search can miss a lower path or minimum. A second one, with other random starts and twice the effort, moved 5 of 58 random cases' barriers by over 0.1 eV: one down by 0.4 eV (53%), and four up by 8 to 14%. Another learned potential led DFT to a barrier over 0.1 eV lower in 2 of 27 (by 4 to 5%), and to such a deeper minimum in 1 of 28 (by 7% of its binding). Cells about twice as large moved 10 barriers by 0.05 eV on average (1.5% of their mean, but 45% of the smallest), and their binding energies by up to 7%, though the cases that depend most on the k-mesh weren't among them. In 4 cases VASP, on the same structures, differed by up to 0.02 eV in the barrier (at most 8%) and up to 0.13 eV in the binding energy (29% of that one)."], "members": [{"member": "O in place of one Te of the upper face", "note": "In r²SCAN+rVV10 the opening holds the atom 3.5 eV more tightly than the perfect sheet does, so getting away costs more than passing.", "r²SCAN+rVV10": 1.22, "HSE06+rVV10": 1.71, "rev-vdW-DF2": 1.14, "RPBE": 1.01}, {"member": "no defect", "note": "A trap lies on the path, out of which the atom has to climb about 3.8 eV in r²SCAN+rVV10, more than the barrier from above.", "r²SCAN+rVV10": 0.02, "HSE06+rVV10": 0.04, "rev-vdW-DF2": 0.0, "RPBE": 0.02}, {"member": "one Mo vacancy", "note": "A trap lies on the path, out of which the atom has to climb about 4.3 eV in r²SCAN+rVV10, more than the barrier from above. In r²SCAN+rVV10 the opening holds the atom 8.8 eV more tightly than the perfect sheet does, so getting away costs more than passing.", "r²SCAN+rVV10": 0.45, "HSE06+rVV10": 0.67, "rev-vdW-DF2": 0.41, "RPBE": 0.42}, {"member": "one Te vacancy in the upper face", "note": "On the way from below the atom meets a trap, out of which it has to climb about 1.2 eV in r²SCAN+rVV10, more than the barrier from that side. A negative barrier means that those single points put the top's structure under the landing's, so that they show no barrier at that structure. In r²SCAN+rVV10 the cell's moment is 1 μB at the upper landing and 5 at the top, so the barrier assumes that the spin changes freely on the way. The top is a crossing of two electronic states, and not a smooth saddle. Other functionals would put that crossing elsewhere, so their single points there are probably too low.", "r²SCAN+rVV10": 4.56, "HSE06+rVV10": 4.51, "rev-vdW-DF2": 4.84, "RPBE": 4.35}, {"member": "two Te vacancies, one in each face and as close as they can be", "note": "In r²SCAN+rVV10 the opening holds the atom 4.3 eV more tightly than the perfect sheet does, so getting away costs more than passing. The highest band stopped early, with forces of up to 0.08 eV/Å, though its top had settled. The finer k-mesh moved r²SCAN+rVV10's barrier from 0.38 to 0.46 eV, so it probably depends on the cell's size too.", "r²SCAN+rVV10": 0.46, "HSE06+rVV10": 0.53, "rev-vdW-DF2": 0.4, "RPBE": 0.42}], "agreement": {"margin": 0.1, "all methods": {"on_each_member's_sign": {"agree": 4, "disagree": 0, "too_close_to_tell": 1}, "on_each_pair's_order": {"agree": 9, "disagree": 0, "too_close_to_tell": 1}}, "HSE06+rVV10 against r²SCAN+rVV10": {"on_each_member's_sign": {"agree": 4, "disagree": 0, "too_close_to_tell": 1}, "on_each_pair's_order": {"agree": 9, "disagree": 0, "too_close_to_tell": 1}, "mean_difference": 0.15, "mean_absolute_difference_as_percent_of_the_mean_size": 12.7, "mean_absolute_difference_in_changes_between_members_as_percent_of_their_mean_size": 13.0}, "rev-vdW-DF2 against r²SCAN+rVV10": {"on_each_member's_sign": {"agree": 4, "disagree": 0, "too_close_to_tell": 1}, "on_each_pair's_order": {"agree": 9, "disagree": 0, "too_close_to_tell": 1}, "mean_difference": 0.016, "mean_absolute_difference_as_percent_of_the_mean_size": 7.2, "mean_absolute_difference_in_changes_between_members_as_percent_of_their_mean_size": 7.7}, "RPBE against r²SCAN+rVV10": {"on_each_member's_sign": {"agree": 4, "disagree": 0, "too_close_to_tell": 1}, "on_each_pair's_order": {"agree": 9, "disagree": 0, "too_close_to_tell": 1}, "mean_difference": -0.098, "mean_absolute_difference_as_percent_of_the_mean_size": 7.3, "mean_absolute_difference_in_changes_between_members_as_percent_of_their_mean_size": 6.1}}}, {"quantity": "the atom's binding energy in the deepest minimum that was found at the opening with the sheet's atoms in their places, from the free atom (positive where it binds), in eV", "methods_and_checks": ["Plane-wave PAW DFT in our DFT code, on a neutral, free-standing sheet. r²SCAN+rVV10 (in TaS₂ and NbS₂, rev-vdW-DF2) relaxed the minima and paths, which the learned potential PET-MAD-S 1.6 proposed, and the other functionals are single points at its structures. The barriers are unchecked, as we found no measured one for a metal's passage through a known opening. Against related measurements, mostly on supported sheets or bulk crystals, r²SCAN+rVV10 missed two of our marks. Taking a top under the free atom's energy plus 0.3 eV as passable, it gave 4 of 5 reported outcomes (3 of them inferred with DFT's help), but not the only one that was blocked, Au at bilayer silica. For K on graphene it gave a binding 46% (0.46 eV) stronger, and a height just over 7% lower, than those on graphite, against marks of 25% and 7%. It met our marks on 6 bond lengths in graphene's holes (1.2% off on average; 4 are EXAFS fits of N-doped carbon powders) and on adatoms' sites and magnetism (5 of 6 right, but not Co's site). The search can miss a lower path or minimum. A second one, with other random starts and twice the effort, moved 5 of 58 random cases' barriers by over 0.1 eV: one down by 0.4 eV (53%), and four up by 8 to 14%. Another learned potential led DFT to a barrier over 0.1 eV lower in 2 of 27 (by 4 to 5%), and to such a deeper minimum in 1 of 28 (by 7% of its binding). Cells about twice as large moved 10 barriers by 0.05 eV on average (1.5% of their mean, but 45% of the smallest), and their binding energies by up to 7%, though the cases that depend most on the k-mesh weren't among them. In 4 cases VASP, on the same structures, differed by up to 0.02 eV in the barrier (at most 8%) and up to 0.13 eV in the binding energy (29% of that one)."], "members": [{"member": "O in place of one Te of the upper face", "r²SCAN+rVV10": 4.96, "HSE06+rVV10": 5.28, "rev-vdW-DF2": 5.03, "RPBE": 3.81}, {"member": "no defect", "note": "In its deepest minimum the guest has opened a bond of the sheet, and pushed one Mo 1.6 Å from its site. That minimum still counts, as each atom keeps at least half of its bonds.", "r²SCAN+rVV10": 5.08, "HSE06+rVV10": 5.43, "rev-vdW-DF2": 5.17, "RPBE": 4.0}, {"member": "one Mo vacancy", "r²SCAN+rVV10": 10.25, "HSE06+rVV10": 10.25, "rev-vdW-DF2": 10.34, "RPBE": 9.23}, {"member": "one Te vacancy in the upper face", "note": "The top is a crossing of two electronic states, and not a smooth saddle. Other functionals would put that crossing elsewhere, so their single points there are probably too low.", "r²SCAN+rVV10": 5.95, "HSE06+rVV10": 5.85, "rev-vdW-DF2": 6.07, "RPBE": 4.96}, {"member": "two Te vacancies, one in each face and as close as they can be", "note": "The highest band stopped early, with forces of up to 0.08 eV/Å, though its top had settled. The finer k-mesh moved r²SCAN+rVV10's barrier from 0.38 to 0.46 eV, so it probably depends on the cell's size too.", "r²SCAN+rVV10": 5.74, "HSE06+rVV10": 5.69, "rev-vdW-DF2": 5.87, "RPBE": 4.75}], "agreement": {"margin": 0.1, "all methods": {"on_each_member's_sign": {"agree": 5, "disagree": 0}, "on_each_pair's_order": {"agree": 10, "disagree": 0}}, "HSE06+rVV10 against r²SCAN+rVV10": {"on_each_member's_sign": {"agree": 5, "disagree": 0}, "on_each_pair's_order": {"agree": 10, "disagree": 0}, "mean_difference": 0.104, "mean_absolute_difference_as_percent_of_the_mean_size": 2.6, "mean_absolute_difference_in_changes_between_members_as_percent_of_their_mean_size": 11.1}, "rev-vdW-DF2 against r²SCAN+rVV10": {"on_each_member's_sign": {"agree": 5, "disagree": 0}, "on_each_pair's_order": {"agree": 10, "disagree": 0}, "mean_difference": 0.1, "mean_absolute_difference_as_percent_of_the_mean_size": 1.6, "mean_absolute_difference_in_changes_between_members_as_percent_of_their_mean_size": 1.3}, "RPBE against r²SCAN+rVV10": {"on_each_member's_sign": {"agree": 5, "disagree": 0}, "on_each_pair's_order": {"agree": 10, "disagree": 0}, "mean_difference": -1.05, "mean_absolute_difference_as_percent_of_the_mean_size": 16.4, "mean_absolute_difference_in_changes_between_members_as_percent_of_their_mean_size": 3.6}}}]}